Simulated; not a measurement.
{"step": "star-C4* → CCC* + C*", "abbreviations": {"star-C4": "three bare carbon atoms around a fourth, C4"}, "face": "NbSi₂(10-12)", "about": "Part of a survey of atoms and small clusters of C, B, Si and P, some with N or O, which a precursor or co-reactant might leave in the thermal atomic layer deposition of NbSi2 on itself. The slab was cut from the crystal at rev-vdW-DF2's lattice (a = 4.810, c = 6.607 Å), and is 7.6 Å thick, with its lowest 52% of atoms held and Si outermost. In rev-vdW-DF2 it had the lowest surface energy, by only 1 to 3%, of 24 endings of 6 low-index faces that aren't polar, each in its smallest cell, at chemical potentials midway between those of the film's equilibria with its two neighbouring solids. In rev-vdW-DF2's tests of this slab with Cl, CO and an adatom, a finer k-mesh than the energies' moved an energy of adsorption by up to 0.006 eV (0.5%), a wider cell (where the site was the same) by 0.01 eV (1.0%), and more held layers by 0.03 eV (2.5%), where the percentages are of those energies' mean size.", "method": "Plane-wave PAW DFT in our DFT code. rev-vdW-DF2 made the structures and vibrations, from starts that learned potentials proposed, and r²SCAN+rVV10, optB88-vdW and RPBE are single points on those structures. optB88-vdW is close kin to rev-vdW-DF2, so their agreement shows little, and RPBE has no dispersion, so it binds large fragments too weakly. A star marks what is adsorbed. Each fragment is alone in its cell on a clean face, where a film that grows is crowded and rough. Energies are electronic, with no zero-point energy unless they say so. The slab is Nb27Si60, with its lowest 45 atoms held, in a cell of 1.53 nm² by 22.5 Å, with a dipole correction. Its k-mesh is 2×2 shifted for structures and 3×3 shifted for energies, which are extrapolated from a Gaussian smearing of 0.2 eV. Each energy had a search for lower electronic states. rev-vdW-DF2's also tested for a magnet, and the other methods have spin only where it found one. Wavenumbers are with the slab held still, so by the reduced mass the stretch of a bond to one of its atoms is too low, by up to about half where that atom is much the lighter. Reactants and products are each at their lowest found, and apart, from runs that aren't among those timed here. Atoms count as bonded within 1.22 times the sum of their covalent radii plus 0.1 Å, and hollows of different stacking aren't told apart.", "search": "The learned potential PET-MAD began 18 scans and 40 guesses with the bonds half made, and refined the lowest, which it also tried at 24 other places. Another learned potential climbed from 32 copies of the lowest tops. DFT tried 2 of the lowest paths, and a lower one may exist. Moves between sites and conformers are taken to be faster than the step. One calculator jumped between all these structures, which is the likely cause of any warning on its trajectory's energy.", "known_errors": ["Against 15 barriers of small molecules on Ru, Rh, Ir and NiAl, derived from measurements (three are those of functionals that match molecular beams, one of them RPBE), the mean absolute error was 0.41 eV (46% of the mean size) in rev-vdW-DF2, 0.50 (55%) in r²SCAN+rVV10, 0.35 (39%) in optB88-vdW and 0.16 (18%) in RPBE. On average rev-vdW-DF2 put the 7 from the gas 0.56 eV (77%) too low, the 5 splittings on the surface 0.29 eV (31%) too low and the 3 recombinations 0.28 eV (22%) too high. In rev-vdW-DF2, 29 differences between them of over 0.2 eV (0.87 on average) were 58% off, and 86% had the right sign. So rev-vdW-DF2 missed our pass mark (0.2 eV and 25%, with differences under 50% off and 85% right in sign). RPBE met it. Trends between faces are barely tested. No measured case had a halogen, a precursor or a large ligand, or was on Mo or a silicide.", "No measured case had B, Si, P, a bare cluster or a C–C scission, and the error in an energy of formation grows with each atom.", "A random 162 steps were searched again on PET-MAD alone, about three times as hard and from another seed. In rev-vdW-DF2 its top was over 0.1 eV lower (about 14% of a typical barrier) in 24, and that much higher in 11. Only 10 of the lower ones were converged saddles that lead to the products, and those were at most 0.5 eV lower.", "As a test of the program alone, VASP made r²SCAN+rVV10 single points on the same structures for 1099 steps of smaller fragments without spin. Its barriers differed from our DFT code's by a mean 0.004 eV (0.6% of their mean size), and by at most 0.03."], "outcome": "The top is a saddle that was converged on DFT's forces, with a negative curvature along its mode. DFT relaxations from its two sides gave the structures before and after it. Those could stop at 0.05 eV/Å, so either may be a shelf and no true minimum.", "top_above_the_reactants_eV": {"rev-vdW-DF2": 0.91, "r²SCAN+rVV10": 0.99, "optB88-vdW": 0.85, "RPBE": 0.92, "range": "0.14 eV, 15% of their mean size (0.14 eV without RPBE)"}, "reaction_energy_eV": {"rev-vdW-DF2": 0.1, "r²SCAN+rVV10": 0.18, "optB88-vdW": -0.02, "RPBE": 0.15, "range": "0.20 eV, 178% of their mean size (0.20 eV without RPBE)", "signs": "too near zero to tell"}, "rates": {"about": "By transition-state theory, at kT/h over the highest in free energy of the top and the two sides, with no tunnelling, diffusion or count of equivalent paths. Where two fragments meet, a constant is per site, and is to be multiplied by both coverages. The adsorbate's atoms vibrate harmonically on a rigid slab, with imaginary modes and those under 50 cm⁻¹ raised to that, which understates the entropy of what is loosely bound.", "°C": [200, 300, 400], "forward": {"rev-vdW-DF2_zero_point_change_to_the_top_eV": -0.07, "rev-vdW-DF2_prefactor_over_the_top_at_300_°C_per_s": "1.4e+13", "log10_rate_constant_per_s": {"rev-vdW-DF2": [4.1, 5.8, 6.9], "r²SCAN+rVV10": [3.3, 5.0, 6.3], "optB88-vdW": [4.8, 6.3, 7.4], "RPBE": [4.0, 5.7, 6.9], "range": [1.5, 1.3, 1.1], "range_without_RPBE": [1.5, 1.3, 1.1]}}, "backward": {"rev-vdW-DF2_zero_point_change_to_the_top_eV": 0.0, "rev-vdW-DF2_prefactor_over_the_top_at_300_°C_per_s": "3.7e+12", "log10_rate_constant_per_s": {"rev-vdW-DF2": [4.0, 5.5, 6.6], "r²SCAN+rVV10": [4.0, 5.5, 6.5], "optB88-vdW": [3.4, 5.0, 6.1], "RPBE": [4.4, 5.8, 6.8], "range": [1.0, 0.8, 0.7], "range_without_RPBE": [0.6, 0.5, 0.5]}}}, "in_rev-vdW-DF2": {"apart": {"star-C4*": "C to 1 Nb and 2 Si (×2); C to 1 Nb; C to 2 Nb and 1 Si", "C*": "C to 3 Nb and 3 Si", "CCC*": "C to 2 Nb and 1 Si; C to 1 Nb; C to 1 Nb and 2 Si"}, "along_the_path": {"before": {"eV_against_the_top_on_the_structures_mesh": -0.91, "parting_C1–C2_Å": 1.5, "bonded": "C to 1 Nb and 2 Si (×2); C to 1 Nb; C to 2 Nb and 1 Si"}, "top": {"eV_against_the_top_on_the_structures_mesh": 0.0, "parting_C1–C2_Å": 1.94, "bonded": "C to 1 Nb and 3 Si; C to 1 Nb; C to 1 Nb and 2 Si; C to 2 Nb and 1 Si"}, "after": {"eV_against_the_top_on_the_structures_mesh": -1.07, "parting_C1–C2_Å": 2.9, "bonded": "C to 1 Nb and 3 Si; C to 2 Nb; C to 1 Nb and 2 Si; C to 2 Nb and 1 Si"}}, "at_the_top": {"bonds_to_the_slab_Å": {"C1–Si(s)": [1.87, 1.97, 2.0], "C1–Nb(s)": [2.35], "C2–Nb(s)": [2.21], "C3–Si(s)": [1.83, 1.9], "C3–Nb(s)": [2.4], "C4–Si(s)": [1.91], "C4–Nb(s)": [2.17, 2.4]}, "own_bonds_Å": {"C2–C3": 1.4, "C2–C4": 1.39}, "bader_charge_e": -4.69, "bader_charges_e": {"C1": -2.03, "C2": -0.21, "C3": -1.42, "C4": -1.03}, "work_function_eV": {"clean": 4.98, "with_it": 4.91}, "d_band_centre_of_the_bonded_atoms_when_clean_eV": 0.6, "largest_move_of_a_slab_atom_Å": 0.92, "wavenumbers_cm-1": "424i 360 405 413 444 500 546 590 673 731 1054 1402", "structure_Å": "C1 0.00 0.00 0.31; C2 1.79 0.73 0.56; C3 1.50 2.07 0.31; C4 2.59 -0.34 0.17; Nb(s) 1.25 0.62 -1.58; Si(s) -1.49 -0.59 -0.65; Si(s) 1.16 -1.61 0.09; Si(s) -0.40 1.92 0.25; Si(s) 2.31 3.44 -0.60; Nb(s) 4.32 -0.49 -1.13"}}, "notes_on_the_results": {"doubts": ["CCC* moves an atom of the slab by 0.91 Å, so it doesn't simply lie on the face as that was cut.", "The top moves an atom of the slab by 0.92 Å, so it doesn't simply lie on the face as that was cut.", "The minimum just after the top lies 0.27 eV below the products apart, so the way back from there is that much higher."]}, "run_times": ["a search for a fragment's poses with the learned potential PET-MAD (91 atoms): 553 s on 16 vCPUs (Intel Xeon).", "a search for a step's saddles with the learned potential PET-MAD (91 atoms): 503 s on 16 vCPUs (Intel Xeon).", "rev-vdW-DF2 search for a saddle and its ends in our DFT code, with the learned potential PET-MAD choosing the steps (91 atoms): 1,035 s on 16 vCPUs (Intel Xeon).", "rev-vdW-DF2 relaxation of a slab in our DFT code (87 atoms): 33 s on 16 vCPUs (AMD EPYC).", "rev-vdW-DF2 single point on a slab in our DFT code, with a search for lower electronic states, 3 runs (87 to 91 atoms): 16 to 441 s each on 16 vCPUs (AMD EPYC, Intel Xeon).", "r²SCAN+rVV10 single point on a slab in our DFT code, with a search for lower electronic states, 2 runs (87 to 91 atoms): 126 to 144 s each on 16 vCPUs (AMD EPYC).", "optB88-vdW single point on a slab in our DFT code, with a search for lower electronic states, 2 runs (87 to 91 atoms): 36 to 85 s each on 16 vCPUs (AMD EPYC, Intel Xeon).", "RPBE single point on a slab in our DFT code, with a search for lower electronic states, 2 runs (87 to 91 atoms): 31 to 51 s each on 16 vCPUs (AMD EPYC).", "searches for saddles and their ends with a learned potential, and not DFT (91 atoms): 34 s on one shared H100.", "rev-vdW-DF2 force constants of an adsorbate by finite differences in our DFT code (91 atoms): 343 s on 16 vCPUs (AMD EPYC)."]}